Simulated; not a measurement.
{"formula": "ScZrMoO6", "space_group": "P4_2nm", "property": "effective masses", "method": {"name": "r²SCAN+U without spin–orbit coupling or phonons, as the bare bands' conductivity masses, averaged over each edge's carriers at 300 K", "program": "The DFT code and BoltzTraP2 26.3.1"}, "notes": ["A carrier's mass is the harmonic mean over directions.", "The distance to the next band is the least at one k-point, among the states within 0.1 eV of the edge.", "The masses are averaged over magnetic domains.", "The moments are held in their order, which a real crystal may have lost at 300 K. Another order, even of nearly the same energy, can halve or double a heavy mass.", "These masses can depend strongly on the U, and with the same U two codes differed by a quarter in one of our tests. Real carriers in such a crystal may hop as small polarons, which are left out.", "The remaining notes are on the crystal's structure and ground state.", "The gap in r²SCAN+U may be too narrow, but a U on Mo or W can also open a gap in a crystal that is really a metal.", "r²SCAN+U can choose the wrong magnetic order, or give one to a crystal that really has none.", "A U can give moments to a compound with one d electron that really has none, as it does the metal SrVO₃, and VO₂, whose ions really pair."], "caution": "Some of these results are doubtful; see the notes after them.", "structure": {"cell": {"a": 4.751, "c": 9.599}, "sites": [["Sc", "2a", 0, 0, 0], ["Zr", "2a", 0, 0, 0.3408], ["Mo", "2a", 0, 0, 0.6703], ["O", "4c", 0.1926, 0.1926, 0.8297], ["O", "4c", 0.1921, 0.1921, 0.509], ["O", "4c", 0.2143, 0.2143, 0.1713]], "relaxed_in": "r²SCAN+U (U = 2.7 eV on Mo)", "starting_structure": "a calculated one from the Alexandria database"}, "values": {"electron_mass_mₑ": 4.5, "electron_masses_by_direction_mₑ": {"in the ab plane": 6.5, "along c": 2.8}, "electron_density_of_states_mass_mₑ": 4.8, "effective_density_of_conduction_states_at_300_K_per_cm3": 2.6e+20, "distance_to_the_next_conduction_band_of_its_spin_eV": 0.0, "hole_mass_mₑ": 12, "hole_masses_by_direction_mₑ": {"in the ab plane": 12, "along c": 12}, "hole_density_of_states_mass_mₑ": 10, "effective_density_of_valence_states_at_300_K_per_cm3": 8e+20, "distance_to_the_next_valence_band_of_its_spin_eV": 0.0}, "ground_state": {"method": "r²SCAN+U", "program": "dft", "energy_above_hull_meV_per_atom": 57, "magnetic_order": "antiferromagnetic"}, "notes_on_the_results": {"notes": ["The magnetic cell is twice as large as the crystal's primitive cell. That folds the bands, so the next band can be the same one, brought from another wavevector."], "on_the_method": {"known_error": "We have no test on magnets or on bands as narrow as its electrons' and holes', whose masses depend strongly on the functional and the U, and whose real carriers often hop as small polarons."}}, "run_times": {"this_property": ["r²SCAN+U single point with band energies, 5 runs (36 atoms, 96 k-points, spin-polarised): from 73 s (bands at 38 k-points) to 5.9 min (bands at 320 k-points) on 16 vCPUs (AMD EPYC), summing to 21 min.", "BoltzTraP2, band interpolation and Boltzmann transport (36 atoms, 12 bands, 477 irreducible k-points): 6 s on 4 vCPUs (AMD EPYC).", "Together these used 5.6 vCPU-hours."]}}